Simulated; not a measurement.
{"formula": "ZrSe3", "space_group": "Cmcm", "property": "refractive index and optical absorption", "method": {"name": "r²SCAN+rVV10 by independent particles, moved to HSE06's gap, without excitons, local fields, phonons or spin–orbit coupling", "program": "dft", "known_error": "In our tests on 54 crystals with direct gaps over 1.2 eV, it missed the refractive index measured below the gap by 3% on average, while Abbe numbers were about a quarter too high, and absorption near the edge was often only half the measured."}, "notes": ["Local fields would lower the index and the absorption most for light polarised perpendicular to its layers. In our tests on four layered semiconductors, that index less the one within the layers was 0.2 to 0.6 too high, so a large birefringence may be half the real one, and a small one many times too small or of the wrong sign.", "The onsets share the error of HSE06's gap. In our tests on 150 semiconductors to which it gave 1 to 4 eV, HSE06 missed the measured gap by 0.3 eV on average, and was up to about 1 eV too narrow in ionic ones.", "Coordinates of k are in the reciprocal axes of the conventional cell."], "caution": "Some of these results are doubtful; see the notes after them.", "values": {"refractive_index_at_long_wavelengths": 3.1, "electronic_permittivity": 9.63, "refractive_index_at_589_nm": 3.58, "refractive_index_at_589_nm_by_polarisation": {"along a": 4.03, "along b": 3.18, "along c": 3.56}, "birefringence_at_long_wavelengths": 0.603, "birefringence_at_589_nm": 0.853, "abbe_number": null, "onset_of_direct_absorption_at_1_per_μm_eV": 1.67, "onset_above_band_gap_eV": 0.67, "onset_of_direct_absorption_at_10_per_μm_eV": 2.0, "direct_absorption_at_589_nm_per_μm": 15, "efficiency_of_an_ideal_solar_cell_0.5_μm_thick_by_direct_absorption_percent": 17.6}, "structure": {"cell": {"a": 5.436, "b": 19.131, "c": 3.763}, "sites": [["Zr", "4c", 0, 0.173, 0.25], ["Se", "4c", 0, 0.7232, 0.25], ["Se", "8g", 0.2162, 0.9121, 0.25]], "relaxed_in": "r²SCAN+rVV10", "starting_structure": "a calculated one from the Alexandria database"}, "ground_state": {"method": "r²SCAN+rVV10", "program": "dft", "energy_above_hull_meV_per_atom": 6, "magnetic_order": "none"}, "notes_on_the_results": {"notes": ["Every transition is moved up by 0.39 eV, which makes the least direct gap 1.26 eV, as in HSE06. The band gap in HSE06 is 1.00 eV, and without phonons nothing is absorbed between the two.", "The transition across r²SCAN+rVV10's least direct gap, at a point near k = (0.47, 0.06, 0), is weak: its Kane energy 2|p|²/m is 0.07 eV, as a mean over polarisations (0.00 along a, 0.00 along b and 0.20 along c). The first transition at that point whose mean Kane energy is 1 eV or more lies 1.88 eV higher.", "Direct absorption that is under 1 per μm, but can still matter in a thick piece, begins at the least direct gap of 1.26 eV.", "Some polarisation reaches 1 per μm at 1.60 eV, and at 1.80 eV all of them do, a spread of 0.20 eV. By axis, it is first reached at 1.60 eV along a, 1.80 eV along b and 1.77 eV along c.", "Up to 8 eV, the mean ε₂, smoothed, has a peak of 16 at 4.3 eV.", "Light of 589 nm lies above the direct gap, so the index there is the real part of a complex one, which we haven't tested and which can change fast with the wavelength. The mean index doesn't rise from 656 nm to 486, where it is 3.77 and 3.62, so it has no Abbe number.", "Sunlight (AM1.5G) offers 48.1 mA/cm² above the band gap of 1.00 eV, of which a film 500 nm thick on a mirror, with no reflection at its front, absorbs 27.4 by direct transitions. With only the radiative loss of a perfect absorber with that gap, a film's efficiency would be 17.6%.", "Spin–orbit coupling, which is left out, narrows the band gap by 0.05 eV, and may move the onsets by as much.", "The remaining notes are on the crystal's structure and ground state.", "The crystal lies 6 meV per atom above another structure of this formula, a measured one (COD 1538873) in space group P2_1/m.", "At its size, the gap in r²SCAN+rVV10 is typically 20 to 40% too narrow, by our tests, and can be under half the real one."]}, "run_times": {"this_property": ["HSE06 single point with band energies (8 atoms, 105 k-points, bands at 4 k-points): 33 s on 16 vCPUs (AMD EPYC).", "r²SCAN+rVV10 single point with independent-particle optics, 2 runs (8 atoms, 160 k-points): 25 s (1 k-point for the optics, 23 empty bands) and 7.2 min (47 empty bands) on 4 vCPUs (AMD EPYC).", "Together these used 39 vCPU-minutes."]}}